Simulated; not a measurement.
{"formula": "LiSn2SbTe4", "space_group": "P2/m", "property": "orbital make-up of the electronic states", "method": {"name": "r²SCAN+rVV10, with Löwdin's projections of the states", "program": "our DFT code", "known_error": "In our tests on 61 crystals, our DFT code and VASP agreed within 0.05 eV on a centre and 1 point on a share nine times in ten, but another choice of orbitals often changes a share by 10 to 60% of itself, and typically moves a centre by 0.1 eV, or by 0.3 for an early metal's d and 0.7 for a metal's p."}, "notes": ["Our DFT code projects the states on free atoms' orbitals, made orthogonal by Löwdin's method, and our own script averages over energy, so counts and shares are approximate.", "A shell's centre is the mean energy of the middle 80% of its filled states, over all its element's atoms, and its marks are the means around their 10% and 90% points. Its count includes its share of the bonds, so a formally empty shell has one too.", "Energies are from the Fermi level, and states are counted down to −17 eV. A shell may have gaps between its marks, so its centre is a mean and needn't be a level. Weight in a distant band can pull a mark far out, and the centre too.", "Densities of states are of both spins, and are converged to about 5%, except beside narrow peaks and in dips. Those at the Fermi level are averaged over about 0.1 eV, so beside a steep edge they take in its tail.", "The rest of the states lies in shells that aren't named, such as most elements' outer s, or in no orbital, as between the atoms. Most metals' empty p shells aren't projected on, so their neighbours' counts and shares take in part of that weight.", "These states are calculated without spin–orbit coupling, which would split Sb 5p, Sn 5p and Te 5p."], "values": {"filled_shells": {"Sn 5s": {"electrons_per_atom": 1.9, "centre_eV": -6.33, "lower_mark_eV": -9.7, "upper_mark_eV": -1.0}, "Sn 5p": {"electrons_per_atom": 2.0, "centre_eV": null, "lower_mark_eV": null, "upper_mark_eV": -1.6}, "Sb 5s": {"electrons_per_atom": 1.9, "centre_eV": -9.3, "lower_mark_eV": -12.7, "upper_mark_eV": -2.8}, "Sb 5p": {"electrons_per_atom": 2.8, "centre_eV": null, "lower_mark_eV": null, "upper_mark_eV": -1.5}, "Te 5s": {"electrons_per_atom": 1.8, "centre_eV": -11.41, "lower_mark_eV": -12.6, "upper_mark_eV": -7.3}, "Te 5p": {"electrons_per_atom": 4.4, "centre_eV": -2.87, "lower_mark_eV": -6.0, "upper_mark_eV": -1.0}}, "states_at_the_fermi_level_per_eV_per_atom": 0.094, "mean_states_per_eV_per_atom_in_ranges_from_the_fermi_level": {"−1.5 to 0 eV": 0.41, "−0.3 to 0 eV": 0.11, "0 to 0.3 eV": 0.13, "0 to 1.5 eV": 0.33}, "shares_at_the_fermi_level_percent": {"Te 5p": 31, "Sb 5p": 27, "Sn 5p": 24, "Sn 5s": 9, "Te 5s": 5, "the rest": 4}, "states_at_the_fermi_level_per_eV_per_atom_of_its_element": {"Sn 5s": 0.035, "Sn 5p": 0.091, "Sb 5s": 0.002, "Sb 5p": 0.21, "Te 5s": 0.009, "Te 5p": 0.057}}, "structure": {"cell": {"a": 7.556, "b": 4.393, "c": 7.56, "beta": 109.08}, "sites": [["Li", "1a", 0, 0, 0], ["Sn", "1f", 0, 0.5, 0.5], ["Sn", "1g", 0.5, 0, 0.5], ["Sb", "1e", 0.5, 0.5, 0], ["Te", "2m", 0.2451, 0, 0.7595], ["Te", "2n", 0.2424, 0.5, 0.2392]], "relaxed_in": "r²SCAN+rVV10", "starting_structure": "a calculated one from the Alexandria database"}, "ground_state": {"method": "r²SCAN+rVV10", "program": "our DFT code", "energy_above_hull_meV_per_atom": 23, "magnetic_order": "none"}, "notes_on_the_results": {"notes": ["Part of Sn 5p lies far down, among the s bands, which pull its lower mark down to −11.2 eV, and can pull its centre too, which comes out at −4.12 eV, so neither is given as a value.", "Part of Sb 5p lies far down, among the s bands, which pull its lower mark down to −9.4 eV, and can pull its centre too, which comes out at −4.08 eV, so neither is given as a value.", "Within 1.5 eV of the Fermi level the density of states, per eV and atom and averaged over about 0.1 eV, is highest (0.72) at −1.40 eV. Within 1.5 eV of the Fermi level it is lowest (0.070) at −0.05 eV."]}, "run_times": {"this_property": ["Our DFT code, r²SCAN+rVV10 single point with density of states (8 atoms, 200 k-points, 1,215-point k-mesh for the density of states): 28 s on 16 vCPUs (Intel Xeon)."]}}